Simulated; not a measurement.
{"material": "WSSe (S–W–Se from the bottom) on WSSe (Se–W–S from the bottom), parallel, in a vertical field", "series": ["WSSe (S–W–Se from the bottom) on WSSe (Se–W–S from the bottom), parallel: the vertical field changes"], "method": "Plane-wave PAW DFT in VASP, for free-standing layers, in r²SCAN+rVV10, rev-vdW-DF2 and LDA at 380 eV and 12×12 k-points. Each method's structures were relaxed with no field or carriers, and their atoms are held, so only the electrons respond. A uniform field is applied across the layers, with a dipole correction. The stated field is the one in the vacuum, which is D/ε₀, and is positive upward. HSE06 gives single points on the r²SCAN+rVV10 structures, at 350 eV and 9×9 k-points. Levels are generalised Kohn–Sham ones, on the mesh and the lines of symmetry, or for HSE06 on its mesh and at the main method's edges and valleys. There is no spin or spin–orbit coupling. Each layer's type of structure is assumed, and it may never have been made in that form. The FFT grids are set by hand, so that compared runs share them, and VASP warns wherever one is under its accurate size.", "definitions": "A stacking's letters are its planes' sites from the bottom, with capitals for the anions and a space between layers. Two layers are parallel if the sites run the same way from the first plane of each to its second. In the eclipsed stacking the facing anions lie over each other, and the hollow ones are a third and two thirds of the cell's long diagonal from it. The bridge lies midway between the hollows. The second hollow is the first's mirror image, and so has these gaps and energies, and the opposite steps, at the opposite fields. The potential's step is the electrostatic potential in the vacuum above less that below, and so is positive where the dipole points up. Here the applied field's own drop is taken out, so the step has the layers' own dipole and the induced one. The screened thickness is the step's slope against the field, which for a uniform slab is its thickness times 1 − 1/ε. A gap is null where it wasn't calculated, or where the vacuum's own levels come near the conduction edge. Each list runs over the stated points.", "known_errors": ["The response to a field wasn't checked against measurements. With no field, r²SCAN+rVV10's steps are 10% off measured ones in bilayers and 20% in thicker stacks, for BN and dichalcogenides. It puts MoS₂'s above those of WS₂, MoSe₂ and WSe₂, where the one study of all four puts it lowest.", "With the atoms held, the lattice's own response is missing.", "Band edges and gaps weren't checked against measurements. These methods' gaps, HSE06's included, are usually under a free layer's quasiparticle gap."], "fields_V_per_nm": [-2, -1, -0.4, 0, 0.4, 1, 2], "first hollow (AbA BcB)": {"potential's_step_mV": {"r²SCAN+rVV10": [-2192.7, -1128.0, -489.3, -63.4, 362.5, 1001.2, 2065.9], "LDA": [-2254.7, -1175.1, -527.4, -95.5, 336.3, 983.9, 2063.6], "HSE06": [-2166.7, null, null, -57.0, null, null, 2052.4]}, "screened_thickness_A": {"r²SCAN+rVV10": 10.65, "LDA": 10.8, "HSE06": 10.55}, "gap_eV": {"r²SCAN+rVV10": [1.199, 1.259, 1.278, 1.255, 1.23, 1.193, 1.126], "LDA": [0.986, 0.989, 0.985, 0.979, 0.971, 0.956, 0.923], "HSE06": [1.581, null, null, 1.651, null, null, 1.515]}}, "energies_meV_per_cell": {"the bridge over the first hollow (AbA BcB)": {"r²SCAN+rVV10": [15.87, 15.56, 15.37, 15.25, 15.12, 14.92, 14.59], "LDA": [20.14, 19.7, 19.43, 19.24, 19.05, 18.77, 18.28]}}, "r²SCAN+rVV10_structure_of_the_first_hollow": {"cell_A": [[2.803, -1.6183, 0.0], [2.803, 1.6183, 0.0], [0.0, 0.0, 24.0]], "fractional_positions": {"Se": "0.0000 0.0000 0.3008; 0.3333 0.3333 0.6992", "W": "0.3333 0.3333 0.3716; 0.6667 0.6667 0.6284", "S": "0.0000 0.0000 0.4355; 0.3333 0.3333 0.5646"}}, "run_times": ["r²SCAN+rVV10 relaxation in VASP, 3 runs (3 to 6 atoms): 95 to 255 s each on 8 vCPUs (AMD EPYC, Intel Xeon).", "r²SCAN+rVV10 relaxation in VASP (6 atoms): 240 s on 16 vCPUs (AMD EPYC).", "r²SCAN+rVV10 single point and bands in a field in VASP, 6 runs (6 atoms): 141 to 235 s each on 16 vCPUs (AMD EPYC, Intel Xeon).", "r²SCAN+rVV10 single point and bands in VASP (6 atoms): 91 s on 16 vCPUs (AMD EPYC).", "r²SCAN+rVV10 single point and bands in a field in VASP, 6 runs (6 atoms): 75 to 162 s each on 32 vCPUs (AMD EPYC, Intel Xeon).", "r²SCAN+rVV10 single point and bands in VASP (6 atoms): 102 s on 32 vCPUs (AMD EPYC).", "rev-vdW-DF2 relaxation in VASP, 3 runs (3 to 6 atoms): 101 to 219 s each on 8 vCPUs (AMD EPYC).", "rev-vdW-DF2 single point and bands in a field in VASP, 6 runs (6 atoms): 56 to 181 s each on 8 vCPUs (AMD EPYC, Intel Xeon).", "rev-vdW-DF2 single point and bands in VASP (6 atoms): 162 s on 8 vCPUs (AMD EPYC).", "rev-vdW-DF2 single point and bands in a field in VASP, 6 runs (6 atoms): 65 to 200 s each on 16 vCPUs (AMD EPYC, Intel Xeon).", "rev-vdW-DF2 single point and bands in VASP (6 atoms): 135 s on 16 vCPUs (AMD EPYC).", "LDA relaxation in VASP, 3 runs (3 to 6 atoms): 36 to 175 s each on 8 vCPUs (AMD EPYC, Intel Xeon).", "LDA single point and bands in a field in VASP, 6 runs (6 atoms): 46 to 170 s each on 8 vCPUs (AMD EPYC, Intel Xeon).", "LDA single point and bands in VASP (6 atoms): 102 s on 8 vCPUs (AMD EPYC).", "LDA single point and bands in a field in VASP, 6 runs (6 atoms): 59 to 114 s each on 16 vCPUs (AMD EPYC, Intel Xeon).", "LDA single point and bands in VASP (6 atoms): 118 s on 16 vCPUs (AMD EPYC).", "HSE06-D3(BJ) single point in VASP, 3 runs (6 atoms): 354 to 490 s each on 32 vCPUs (AMD EPYC)."]}